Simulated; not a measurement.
{"formula": "Mo3Al2C", "space_group": "P4_132", "property": "surface energy and work function", "of": {"face": "(1 1 1)", "terminations": ["Mo3C, with Al at 0.30 Å beneath it as cut", "Al, with 3 Al at 0.46 Å beneath it as cut"]}, "method": {"name": "r²SCAN on a slab", "program": "dft", "known_error": "In our r²SCAN tests, work functions were 0.2 eV too low on average and up to 0.7 (37 faces of 16 crystals), and five elements' mean surface energies within 21% of measurement; compounds' are untested."}, "notes": ["The surface stress is rough: in our test on one face of a metal, it went from 0.8 to 1.9 N/m with the mesh and the thickness.", "The cut breaks 33.2 Mo–Al (2.82 to 2.91 Å), 14.8 Mo–Mo (2.87 to 2.91 Å), 7.4 Mo–C (2.15 Å) and 3.7 Al–Al (2.55 Å) bonds per nm², for the two new faces together.", "The slab's two sides differ, so its energy and stress are their means, and any pair of numbers is in the order of the terminations.", "The slab is bare and stoichiometric. A learned potential (PET-OMat) chose its cut and starting positions, from which r²SCAN relaxed it, with its middle held. A reconstruction may have been missed, and no other thickness was tried."], "structure": {"cell": {"a": 6.853}, "sites": [["Mo", "12d", 0.125, 0.2015, 0.4515], ["Al", "8c", 0.0668, 0.0668, 0.0668], ["C", "4a", 0.375, 0.375, 0.375]], "relaxed_in": "r²SCAN", "starting_structure": "a calculated one from the Materials Project", "slab": {"atoms": 72, "thickness_A": 11.9, "surface_cell": {"a": 9.69, "b": 9.69, "gamma": 60.0}}}, "values": {"mean_surface_energy_J_per_m2": 2.32, "work_function_eV": [3.71, 4.55], "mean_tensile_surface_stress_averaged_over_directions_N_per_m": 1.6, "outer_atoms_move_out_from_slab_middle_A": [{"C": -0.32, "Mo": -0.22}, {"Al": -0.11}]}, "ground_state": {"method": "r²SCAN", "program": "dft", "energy_above_hull_meV_per_atom": 61, "magnetic_order": "none"}, "notes_on_the_results": {"notes": ["Another cut of this face gives 2.32 J/m², as the mean of its two sides."]}, "run_times": {"this_property": ["The learned potential PET-OMat, first guess at the structure, which DFT may not use (24 atoms): 9 s on 4 vCPUs (Intel Xeon).", "The learned potential PET-OMat, screening and relaxations of candidate slabs, 4 runs: from 54 s (at most 112 atoms, 1 face) to 2.9 min (at most 200 atoms, 3 faces) on 16 vCPUs, summing to 7.1 min.", "r²SCAN relaxation in a fixed cell, 5 runs (cell with vacuum): from 4.6 min (72 atoms, 16 k-points, 6 steps) to 29 min (96 atoms, 16 k-points, 7 steps) on 16 vCPUs (AMD EPYC), summing to 58 min.", "r²SCAN single point, 9 runs: from 32 s (24 atoms, 640 k-points) to 9.0 min (96 atoms, 36 k-points, cell with vacuum) on 16 vCPUs, summing to 24 min.", "Together these used 24 vCPU-hours.", "These runs were for 5 cuts of its faces together."]}}